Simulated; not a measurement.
{"material": "amorphous HfAl₂O₅", "defect": "interstitial Cu", "method": "These results are calculated by density functional theory, in the hybrid HSE06 unless a key names another functional. The film is modelled by 6 periodic cells, with no surface, which were chosen from 8 for a low energy and a wide gap. First the learned potential PET-MAD-S 1.6 quenched them from the melt at about 70 K/ps, with springs to keep hot anions from pairing. r²SCAN then aged each by keeping whichever of over 100 local disturbances lowered it, and r²SCAN+rVV10 relaxed it to zero stress. Plain r²SCAN then relaxed its atoms once more. Each site is a random hollow of a cell. The film only relaxes about the defect, and isn't melted or annealed with it, so an impurity that was there during growth may be bonded otherwise. The search can move the defect by a bond or more, and to another place at each charge. Our plane-wave PAW DFT code relaxed each charge at fixed volume and spin, first in r²SCAN (500 eV) from distorted starts and from the neighbouring charges' structures, and then in HSE06 (450 eV) from the best of those, at the k-point (¼, ¼, ¼), with Γ too for the band edges. Spin–orbit coupling and zero-point motion are left out. Charged cells have Kumagai and Oba's correction, and vertical levels that of Gake et al., both in our own code, with the film's dielectric constants from perturbation theory in r²SCAN, at Γ in one to three of its cells.", "known_error": "In our tests, mostly on vacancies, H and main-group guests in oxides and nitrides, a site's thermodynamic level in HSE06 moved by 0.05 eV in VASP at the same structures (root mean square), by 0.2 in a cell four times as large, and by 0.2 with 60% more starts, which moved a mean of six sites by 0.1. Most hardly moved, and a few by 1 eV or more. Those starts moved HSE06's vertical levels by 0.4 eV, and formation energies in both HSE06 and r²SCAN by 0.2, apart from two sites in Si₃N₄. Where we compared them, HSE06's gaps of such cells lay from about 1.5 eV under measured ones (SiO₂ and AlN) to about 1 over (Nb₂O₅), so whether a level near an edge is in a real film's gap isn't settled.", "check_against_measurements": "In HSE06, eleven vertical levels in amorphous oxides were 0.9 eV from measured absorption, photoemission and detrapping energies (root mean square), which misses our bar of 0.6, though an absorption also has the attraction that these leave out. The error in a change was 1.2 eV, against 2.1 for predicting none. HSE06's thermodynamic levels in two silicate glasses failed against redox potentials in melts: under 80% of pairs were in order, and changes were worse than predicting none. A melt compensates each charge and these cells don't, and the errors follow the defect's charge, by about 1 eV for each unit.", "definitions": "A level is the Fermi level at which two relaxed charges are equal in energy, whatever barrier lies between them. A vertical level keeps the atoms of its first charge, and has no attraction between electron and hole. Each method's edges are its own highest filled and lowest empty levels of the same cell with nothing added. They can be tail states, and they and the film's own traps can lie on the miscoordinated atoms that a fast quench leaves. U is the level at which a charge gains an electron less that at which it loses one. It is given only at sites where every carrier is on or beside the defect, and the spin on the Cu changes in both steps with no bond between anions made or broken, so its mean needn't be the difference of the mean levels. A carrier counts as spread if under about half of it lies in a sphere of 15 atoms' volume. So small a cell can't hold a shallow, hydrogen-like state. A state with no unpaired electron is spin-restricted. Each method has its own state of each charge, which is the lowest that it found, except that one with a spread carrier has to be 0.7 eV lower to count, and one with a carrier trapped elsewhere 0.5 eV. Charges that weren't tried can be lower, as the film itself can trap further carriers. A bond is any contact within 0.45 Å of the covalent radii's sum that no third atom bridges at over 80°. Formation energies have the Fermi level at the method's own valence edge, and exchange atoms with fcc Cu. They leave out what the glass itself gained, where undoing the defect shows a gain. If the Cu held all the change, its formal valence would be the charge. An atom's spin or share is that in its Voronoi cell.", "charges_tried": ["+3", "+2", "+1", "0", "−1"], "site": "3 of 6", "place_angstrom": [2.37, 2.86, 9.93], "the_host_cells_atoms_by_number_of_bonds_in_r2scan": {"Al": {"4": 9, "5": 15, "6": 4}, "Hf": {"6": 4, "7": 8, "8": 2}, "O": {"2": 1, "3": 47, "4": 22}}, "structure_before_relaxing_made_from_the_r2scan_host": {"lattice_angstrom": [[10.481, 0.263, -0.038], [0.264, 10.59, -0.136], [-0.039, -0.135, 10.837]], "positions_angstrom": {"Al1": [2.54, 3.18, 4.39], "Al2": [7.61, 3.88, 3.61], "Al3": [4.09, 4.8, 6.17], "Al4": [2.14, 8.14, 10.09], "Al5": [4.67, 5.15, 3.28], "Al6": [9.76, 1.92, 10.57], "Al7": [1.59, 0.49, 8.94], "Al8": [3.72, 10.26, 3.5], "Al9": [9.7, 6.68, 6.04], "Al10": [6.31, 9.16, 2.06], "Al11": [3.95, 3.42, 10.56], "Al12": [9.69, 4.06, 1.84], "Al13": [10.24, 7.91, 8.89], "Al14": [7.59, 6.3, 1.47], "Al15": [4.96, 1.39, 8.42], "Al16": [0.6, 8.87, 3.81], "Al17": [2.54, 2.82, 7.79], "Al18": [7.03, 5.8, 5.54], "Al19": [2.71, 5.88, 8.88], "Al20": [3.35, 7.82, 2.44], "Al21": [9.65, 8.5, 0.91], "Al22": [8.26, 8.24, 3.76], "Al23": [1.1, 8.61, 6.72], "Al24": [0.82, 0.79, 4.53], "Al25": [1.73, 5.48, 1.15], "Al26": [1.81, 6.0, 4.28], "Al27": [3.59, 10.35, 6.35], "Al28": [10.05, 3.88, 5.13], "Hf29": [7.59, 8.49, 7.12], "Hf30": [4.67, 6.72, 10.85], "Hf31": [1.92, 1.95, 1.38], "Hf32": [9.55, 1.03, 7.12], "Hf33": [7.17, 3.52, 10.49], "Hf34": [4.58, 7.74, 7.24], "Hf35": [7.5, 0.05, 9.79], "Hf36": [8.48, 0.85, 2.29], "Hf37": [7.74, 6.49, 9.3], "Hf38": [5.11, 1.92, 2.23], "Hf39": [4.42, 10.18, 0.06], "Hf40": [10.28, 4.29, 8.42], "Hf41": [7.05, 3.12, 7.06], "Hf42": [6.4, 0.3, 5.38], "O43": [5.92, 7.19, 5.9], "O44": [7.96, 4.56, 1.71], "O45": [9.86, 8.2, 7.03], "O46": [2.31, 8.97, 3.36], "O47": [3.54, 5.99, 7.27], "O48": [9.78, 6.16, 9.02], "O49": [5.51, 3.45, 0.78], "O50": [1.46, 7.47, 8.39], "O51": [1.8, 4.37, 8.51], "O52": [10.19, 2.38, 1.48], "O53": [0.83, 7.2, 5.14], "O54": [5.82, 8.59, 0.39], "O55": [3.98, 3.45, 3.28], "O56": [5.61, 10.54, 9.31], "O57": [8.08, 6.46, 7.06], "O58": [5.83, 0.27, 1.38], "O59": [9.23, 0.88, 9.25], "O60": [10.29, 5.06, 6.48], "O61": [0.83, 10.07, 7.77], "O62": [8.57, 6.69, 4.64], "O63": [2.51, 3.87, 0.84], "O64": [0.13, 5.12, 1.5], "O65": [9.0, 2.91, 7.6], "O66": [8.76, 10.03, 0.68], "O67": [7.3, 4.57, 8.74], "O68": [1.02, 1.2, 10.51], "O69": [7.99, 1.82, 0.42], "O70": [9.35, 3.62, 10.21], "O71": [10.23, 0.31, 3.19], "O72": [5.78, 4.56, 6.37], "O73": [2.15, 6.3, 10.61], "O74": [7.14, 7.6, 2.54], "O75": [0.38, 8.28, 10.57], "O76": [5.58, 1.7, 6.75], "O77": [7.02, 2.29, 3.01], "O78": [7.91, 10.47, 7.52], "O79": [7.94, 1.5, 5.73], "O80": [4.77, 8.89, 3.0], "O81": [2.9, 8.75, 6.54], "O82": [3.98, 2.82, 8.86], "O83": [4.47, 6.33, 1.99], "O84": [0.94, 2.09, 8.15], "O85": [2.09, 6.49, 2.61], "O86": [7.81, 9.14, 5.25], "O87": [3.59, 5.64, 4.64], "O88": [0.47, 9.8, 5.34], "O89": [3.74, 1.65, 11.16], "O90": [6.23, 7.64, 8.49], "O91": [0.09, 1.95, 5.62], "O92": [8.02, 4.15, 5.43], "O93": [2.73, 9.84, 9.73], "O94": [4.16, 5.06, 9.86], "O95": [9.83, 8.37, 2.75], "O96": [8.5, 8.55, 9.11], "O97": [3.12, 0.86, 7.83], "O98": [5.28, 9.72, 6.41], "O99": [4.96, 0.77, 4.01], "O100": [6.61, 2.11, 9.07], "O101": [3.21, 0.46, 2.07], "O102": [6.57, 5.88, 0.04], "O103": [3.09, 3.32, 6.12], "O104": [1.64, 2.03, 3.42], "O105": [3.3, 8.44, 0.77], "O106": [1.22, 4.37, 4.44], "O107": [2.6, 0.41, 5.05], "O108": [7.59, 10.04, 3.11], "O109": [8.67, 7.14, 0.4], "O110": [3.78, 7.56, 9.22], "O111": [6.33, 5.11, 3.8], "O112": [9.38, 3.67, 3.52], "Cu113": [2.37, 2.86, 9.93]}}, "gap_in_hse06_ev": 5.73, "gap_in_r2scan_ev": 4.53, "levels": [{"charges": "+3/+2", "above_valence_edge_in_hse06_ev": -0.08, "below_conduction_edge_in_hse06_ev": 5.81, "above_valence_edge_in_r2scan_ev": -0.33, "notes_on_hse06": ["Here it lies below the valence edge, so charge +3 is at best metastable."]}, {"charges": "+2/+1", "above_valence_edge_in_hse06_ev": 2.47, "below_conduction_edge_in_hse06_ev": 3.26, "above_valence_edge_in_r2scan_ev": 1.61}, {"charges": "+1/0", "above_valence_edge_in_hse06_ev": 5.25, "below_conduction_edge_in_hse06_ev": 0.48, "above_valence_edge_in_r2scan_ev": 4.31}, {"charges": "0/−1", "above_valence_edge_in_hse06_ev": 3.7, "below_conduction_edge_in_hse06_ev": 2.03, "above_valence_edge_in_r2scan_ev": 2.81}, {"charges": "+1/−1", "above_valence_edge_in_hse06_ev": 4.48, "below_conduction_edge_in_hse06_ev": 1.25, "above_valence_edge_in_r2scan_ev": 3.56}], "vertical_levels": [{"from_charge": "+3", "to_charge": "+2", "above_valence_edge_in_hse06_ev": 1.26, "below_conduction_edge_in_hse06_ev": 4.47}, {"from_charge": "+2", "to_charge": "+1", "above_valence_edge_in_hse06_ev": 3.93, "below_conduction_edge_in_hse06_ev": 1.8}, {"from_charge": "+1", "to_charge": "+2", "above_valence_edge_in_hse06_ev": 0.98, "below_conduction_edge_in_hse06_ev": 4.75}, {"from_charge": "0", "to_charge": "+1", "above_valence_edge_in_hse06_ev": 2.59, "below_conduction_edge_in_hse06_ev": 3.14}, {"from_charge": "0", "to_charge": "−1", "above_valence_edge_in_hse06_ev": 5.41, "below_conduction_edge_in_hse06_ev": 0.32}, {"from_charge": "−1", "to_charge": "0", "above_valence_edge_in_hse06_ev": 1.89, "below_conduction_edge_in_hse06_ev": 3.84}], "u_by_charge_in_hse06_ev": {"+2": 2.55, "+1": 2.78, "0": -1.55}, "states_in_hse06": [{"charge": "+3", "unpaired_electrons": 0, "carriers": "on or beside the defect", "formation_energy_in_r2scan_ev": -1.85, "correction_included_in_hse06_ev": 1.89, "bonds_of_the_added_Cu": "O at 1.79, O at 1.80, O at 1.83, O at 1.86 Å", "other_minima": [{"uncorrected_energy_over_this_in_hse06_ev": -0.07, "unpaired_electrons": 2, "carriers": "some trapped elsewhere in the film"}], "unpaired_electrons_tried_in_either_method": [0, 2], "starts": {"HSE06": 2, "r²SCAN": 22}, "largest_force_ev_per_angstrom": 0.011, "relaxed_positions_of_atoms_that_moved_over_0.15_angstrom": {"Al13": [10.18, 8.1, 8.81], "Al16": [0.59, 9.02, 3.69], "Al25": [1.99, 5.35, 1.35], "Hf40": [10.31, 4.15, 8.3], "O53": [0.87, 7.14, 5.31], "O63": [2.54, 3.73, 1.01], "O73": [1.64, 5.93, 10.58], "O90": [6.11, 7.56, 8.56], "O94": [3.88, 5.09, 10.09], "O105": [3.2, 8.24, 0.71], "O109": [8.8, 6.98, 0.48], "O110": [3.64, 7.43, 9.25], "O111": [6.42, 5.19, 3.71], "Cu113": [-0.16, 5.73, 10.81]}}, {"charge": "+2", "unpaired_electrons": 1, "carriers": "on or beside the defect", "lowest_of_the_charges_tried_at_fermi_levels": "below 2.47 eV", "formation_energy_in_r2scan_ev": -2.19, "correction_included_in_hse06_ev": 0.98, "bonds_of_the_added_Cu": "O at 1.86, O at 1.87, O at 1.97, O at 2.00 Å", "atoms_with_most_spin": [{"atom": "Cu113", "spin": 0.72}], "unpaired_electrons_tried_in_either_method": [1], "starts": {"HSE06": 1, "r²SCAN": 13}, "largest_force_ev_per_angstrom": 0.013, "relaxed_positions_of_atoms_that_moved_over_0.15_angstrom": {"Al13": [10.18, 8.05, 8.81], "Al16": [0.58, 9.03, 3.69], "Al25": [2.0, 5.41, 1.33], "Hf40": [10.3, 4.19, 8.3], "O53": [0.86, 7.14, 5.31], "O63": [2.59, 3.79, 0.95], "O64": [0.31, 5.04, 1.59], "O73": [1.81, 6.15, 10.62], "O94": [4.03, 5.07, 10.01], "O109": [8.8, 7.05, 0.46], "O110": [3.68, 7.46, 9.25], "Cu113": [-0.12, 5.65, 10.78]}}, {"charge": "+1", "unpaired_electrons": 0, "carriers": "on or beside the defect", "lowest_of_the_charges_tried_at_fermi_levels": "above 2.47 eV and below 4.48 eV", "formation_energy_in_r2scan_ev": -0.58, "correction_included_in_hse06_ev": 0.35, "bonds_of_the_added_Cu": "O at 1.88, O at 1.89, O at 2.12, O at 2.36 Å", "unpaired_electrons_tried_in_either_method": [0, 2], "starts": {"HSE06": 1, "r²SCAN": 16}, "largest_force_ev_per_angstrom": 0.022, "relaxed_positions_of_atoms_that_moved_over_0.15_angstrom": {"Al16": [0.57, 9.02, 3.69], "Al25": [1.95, 5.45, 1.28], "O53": [0.87, 7.13, 5.3], "O64": [0.34, 4.95, 1.63], "Cu113": [-0.26, 5.44, 10.78]}}, {"charge": "0", "unpaired_electrons": 1, "carriers": "on or beside the defect", "formation_energy_in_r2scan_ev": 3.74, "bonds_of_the_added_Cu": "O at 2.02, O at 2.04, O at 2.24, Al at 2.38, Al at 2.65 Å", "atoms_with_most_spin": [{"atom": "Cu113", "spin": 0.35}, {"atom": "Al25", "spin": 0.18, "from_the_added_atom_angstrom": 2.4, "bonds": "O at 1.79, O at 1.80, O at 1.81, O at 1.84, Cu at 2.38 Å"}, {"atom": "O64", "spin": 0.13, "from_the_added_atom_angstrom": 2.7, "bonds": "Al at 1.70, Al at 1.80, Hf at 2.15 Å"}], "other_minima": [{"uncorrected_energy_over_this_in_hse06_ev": -0.41, "unpaired_electrons": 1, "carriers": "some trapped elsewhere in the film"}], "unpaired_electrons_tried_in_either_method": [1], "starts": {"HSE06": 2, "r²SCAN": 20}, "largest_force_ev_per_angstrom": 0.039, "relaxed_positions_of_atoms_that_moved_over_0.15_angstrom": {"Al11": [4.12, 3.45, 10.44], "Al12": [9.79, 3.88, 1.98], "Hf31": [1.97, 2.21, 1.39], "O44": [8.13, 4.59, 1.73], "O52": [10.05, 2.17, 1.53], "O63": [2.81, 3.97, 0.62], "O64": [0.97, 4.02, 1.97], "O68": [1.08, 1.37, 10.54], "O73": [2.31, 6.3, 10.6], "O94": [4.32, 5.11, 9.7], "Cu113": [-0.41, 5.34, 11.0]}}, {"charge": "−1", "unpaired_electrons": 0, "carriers": "on or beside the defect", "lowest_of_the_charges_tried_at_fermi_levels": "above 4.48 eV", "formation_energy_in_r2scan_ev": 6.54, "correction_included_in_hse06_ev": -0.14, "bonds_of_the_added_Cu": "O at 2.06, O at 2.10, Al at 2.31, Al at 2.36, O at 2.38 Å", "unpaired_electrons_tried_in_either_method": [0], "starts": {"HSE06": 1, "r²SCAN": 23}, "largest_force_ev_per_angstrom": 0.036, "relaxed_positions_of_atoms_that_moved_over_0.15_angstrom": {"Al1": [2.39, 3.32, 4.14], "Al11": [4.08, 3.41, 10.38], "Al12": [10.13, 4.15, 2.01], "Al25": [1.78, 5.29, 1.17], "Hf31": [1.99, 2.13, 1.37], "O60": [10.16, 5.1, 6.58], "O63": [2.63, 3.86, 0.42], "O64": [1.46, 3.93, 2.41], "O73": [2.31, 6.26, 10.63], "O82": [4.06, 2.84, 8.7], "O94": [4.31, 5.07, 9.71], "O103": [3.09, 3.25, 5.98], "O104": [1.75, 1.82, 3.49], "O106": [1.15, 4.46, 4.75], "O107": [2.63, 0.28, 5.11], "O112": [9.45, 3.8, 3.57], "Cu113": [-0.4, 5.35, 11.14]}}]}